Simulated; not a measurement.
{"title": "On amorphous ZrF₄, one Zr atom takes 3 acac in exchange for the surface's halide", "sort": "ligand exchange", "process": "A model of a step in thermal atomic layer etching. Materials and reagents are varied systematically, so this pair needn't be a known or workable etch.", "surface": "amorphous ZrF₄. The reacting atom is one of the top Zr atoms, chosen for its low coordination. It starts with 6 F as neighbours, of which 1 F is terminal.", "notation": "Each energy is that of its equation's right side less the left, so it's negative where energy is released. What isn't in square brackets is a gas. acac is acetylacetonate.", "series": [{"series": "On fluorides and fluorinated surfaces, a metal atom takes 3 acac in exchange for the surface's halide", "what_changes": "the surface", "here": "amorphous ZrF₄"}, {"series": "On surfaces of ZrF₄, a metal atom takes 3 acac in exchange for the surface's halide", "what_changes": "the face or the site", "here": "amorphous ZrF₄"}, {"series": "On amorphous ZrF₄, one Zr atom takes 3 of an anionic ligand in exchange for the surface's halide", "what_changes": "the ligand", "here": "acac"}, {"series": "On amorphous ZrF₄, one Zr atom takes one acac after another", "what_changes": "their number", "here": 3}], "method": {"slab": "The slab is the lowest of 16 melts that were quenched within about 25 ps by the learned potential PET-MAD with D3(BJ). Both its sides were relaxed in r²SCAN+rVV10 before its lowest atoms were held. For this record DFT relaxed all but the 29 held atoms of the slab's 105 (Zr₂₁F₈₄), in a periodic cell of 11.80 by 11.80 Å at 90° (1.39 nm²) that is 32.5 Å high.", "dft": "Plane-wave PAW DFT in our DFT code, with a cutoff of 570 eV (around which the plane waves fade out), the Γ point alone, Gaussian smearing of 0.02 eV and a dipole correction. Each gas is one molecule in a box, at the same cutoff. Structures were converged on r²SCAN+rVV10's own forces, to 0.03 eV/Å unless a doubt says otherwise, by our optimiser, in which a learned potential only chooses the next point. Each energy is then a single point with a search for lower electronic states, magnetic ones included. The values in HSE06-D3(BJ), rev-vdW-DF2, RPBE and ωB97M-V are such single points on r²SCAN+rVV10's structures, and not those methods' own minima or saddles. RPBE has no dispersion term, so can put a state that dispersion binds, as it does a large adsorbed molecule, far too high.", "search": "Each changed surface was searched with the potential PET-MAD-S 1.6, learned from r²SCAN without spin, with D3(BJ) added, in 480 to 528 relaxations from random starts, short hot dynamics, ligands placed anew and hops of anions. Only forms in which every ligand is whole and bonded to the reacting atom, and no other metal atom has moved by over 1.6 Å, were counted. Those counts include a deeper search, from new starts and with more moves of anions, for the surface with 2 acac on its Zr atom and 2 F fewer, the surface with 3 acac on its Zr atom and 3 F fewer and the surface without its Zr atom and 4 F. More starts were then made from these states' forms and their relatives' (with other ligands, or more or fewer, on this slab or a like one), and most were first relaxed and ranked with a second learned potential. Such a start led DFT to the given form of [the surface with 3 acac on its Zr atom and 3 F fewer]. This record's counts and times leave out that ranking, and the starts that weren't kept. Molecules' shapes and spins were searched with the learned potential OrbMol-v2. DFT relaxed the lowest one or few of each, and its own lowest is given. A lower form may exist."}, "known_errors": ["This sort missed our check against the temperatures at which chlorosilanes and TiCl₄ begin to etch fluoride powders, which tests only an order. Over 17 cases, the energy of an atom's whole removal from one flat face in r²SCAN+rVV10 put 28 of 38 like pairs (74%) in the measured order, where the mark was 75% and chance gives 50%. Those cases rest on seven slabs, and no other ligand or sort of surface was tested.", "Those repeats were made without any deeper search. On halides, slabs with 1.5 to 2.1 times the atoms changed 12 cases' energies by 0.076 eV on average (2.1% of their mean size), and by at most 0.22. VASP, on the same structures and where it found the same total moments, changed 26 cases' energies by 0.035 eV on average (1.3% of their mean size), and by at most 0.18. A finer k-mesh changed 24 cases' energies by 0.007 eV on average (0.2% of their mean size), and by at most 0.08.", "With two or more ligands on the atom, one search alone can miss a far lower form. ", "Molecules and crystals passed our check of the changes between like cases, against measured or tabulated enthalpies, which include the vibrations that these energies lack. r²SCAN+rVV10's mean errors, with their shares of the enthalpies' mean size, were 0.17 eV (5%) for 19 sublimations of halides, 0.10 eV (9%) for 13 gaseous dimers and adducts, 0.31 eV (33%) for 9 gas reactions that each exchange two to four F for Cl (half of it from InF₃ alone) and 0.33 eV (35%) for 4 reactions that form gaseous acetylacetonates. In the first two groups its values mostly lie above the enthalpies. On r²SCAN+rVV10's structures the four shares were 4, 8, 50 and 52% in HSE06-D3(BJ); 11, 10, 39 and 46% in rev-vdW-DF2; 43, 42, 41 and 53% in RPBE; 4, 5, 35 and 24% in ωB97M-V.", "Energies are electronic ones, extrapolated to no smearing, with no zero-point, thermal or entropy terms and no spin–orbit coupling. They hold for this slab and coverage, and the slab's size wasn't varied for this case.", "These are differences between minima. No barrier was calculated, nor any decomposition of the ligands, and each gas is the one written molecule, though some would condense or form larger ones."], "doubts": ["An amorphous surface has many unlike sites, and this is one site of one small model.", "Some of these results are doubtful; see the notes after them."], "values": [{"quantity": "energy to take up the last ligand from its acid", "definition": "[the surface with 2 acac on its Zr atom and 2 F fewer] + Hacac → [the surface with 3 acac on its Zr atom and 3 F fewer] + HF", "eV": {"r²SCAN+rVV10": 0.41, "HSE06-D3(BJ)": 0.26, "rev-vdW-DF2": 0.31, "RPBE": 0.75, "ωB97M-V": 0.27}, "agreement": "The 4 methods with dispersion agree on the sign, and span 0.15 eV, or 37% of r²SCAN+rVV10's value. RPBE, without dispersion, has the same sign as r²SCAN+rVV10."}, {"quantity": "energy for the atom to leave with its ligands", "definition": "[the surface with 3 acac on its Zr atom and 3 F fewer] → [the surface without its Zr atom and 4 F] + ZrF(acac)₃", "eV": {"r²SCAN+rVV10": 3.62, "HSE06-D3(BJ)": 3.54, "rev-vdW-DF2": 2.99, "ωB97M-V": 3.73}}, {"quantity": "energy for the atom to leave as its plain halide", "definition": "[the starting surface] → [the surface without its Zr atom and 4 F] + ZrF₄", "eV": {"r²SCAN+rVV10": 2.97, "HSE06-D3(BJ)": 2.73, "rev-vdW-DF2": 2.39, "ωB97M-V": 2.97}}, {"quantity": "energy of the whole removal from this site", "definition": "[the starting surface] + 3 Hacac → [the surface without its Zr atom and 4 F] + ZrF(acac)₃ + 3 HF", "eV": {"r²SCAN+rVV10": 2.77, "HSE06-D3(BJ)": 2.59, "rev-vdW-DF2": 2.49, "ωB97M-V": 2.56}}, {"quantity": "energy to take up the last ligand from another reagent", "definition": "[the surface with 2 acac on its Zr atom and 2 F fewer] + Sn(acac)₂ → [the surface with 3 acac on its Zr atom and 3 F fewer] + SnF(acac)", "eV": {"r²SCAN+rVV10": 0.19, "HSE06-D3(BJ)": 0.03, "rev-vdW-DF2": 0.05, "RPBE": 0.18, "ωB97M-V": 0.12}, "agreement": "The 4 methods with dispersion agree on the sign, and span 0.16 eV, or 84% of r²SCAN+rVV10's value. RPBE, without dispersion, has the same sign as r²SCAN+rVV10."}, {"quantity": "energy of the whole removal from this site by that reagent", "definition": "[the starting surface] + 3 Sn(acac)₂ → [the surface without its Zr atom and 4 F] + ZrF(acac)₃ + 3 SnF(acac)", "eV": {"r²SCAN+rVV10": 2.09, "HSE06-D3(BJ)": 1.91, "rev-vdW-DF2": 1.7, "RPBE": 0.7, "ωB97M-V": 2.12}, "agreement": "The 4 methods with dispersion agree on the sign, and span 0.42 eV, or 20% of r²SCAN+rVV10's value. RPBE, without dispersion, has the same sign as r²SCAN+rVV10."}], "notes": ["In the search for the surface with 2 acac on its Zr atom and 2 F fewer, the learned potential met a form 0.20 eV below its own lowest, in which a ligand was no longer bonded to the reacting atom, and which DFT didn't calculate. That form was passed over, so the state may be metastable.", "With 3 acac, the Zr atom has moved 2.7 Å from its site.", "With 3 acac, a ligand is mainly bonded to a neighbouring Zr atom."], "states": {"about": "All of these are r²SCAN+rVV10's, unless a key names another method. An atom's number is its place in the cell, and a bonded neighbour is any atom within about 1.3 times the sum of the covalent radii. A slab's gap and edges are those of the whole thin slab at its k-points, surface states and underside included, so they aren't the material's own. Where a molecule has no bound empty level, its LUMO is a state of its box. The dipole is the whole cell's, and is positive where its positive end is on top. Numbers differ from state to state. Positions are those of the reacting atom, its ligands and their bonded neighbours, or of the atoms around a vacancy, with the vacuum along +z.", "each": [{"state": "the starting surface", "formula": "Zr₂₁F₈₄", "bonded_neighbours_Å": {"Zr91": "F26 1.87, F61 2.02, F31 2.03, F56 2.04, F35 2.05, F71 2.12"}, "bonds_that_tie_it_to_the_surface_Å": {"Zr91": [2.02, 2.03, 2.04, 2.05, 2.12]}, "bader_charges_e": {"Zr91": 2.89}, "gap_eV": {"r²SCAN+rVV10": 5.57, "HSE06-D3(BJ)": 7.06}, "band_edges_from_the_vacuum_eV": {"r²SCAN+rVV10": {"highest_filled": -10.66, "lowest_empty": -5.09}, "HSE06-D3(BJ)": {"highest_filled": -11.84, "lowest_empty": -4.78}}, "dipole_e_Å": -0.31, "positions_Å": "F26 0.28 5.49 17.56; F31 -1.58 5.10 15.17; F35 2.39 5.20 15.39; F56 0.40 7.38 15.39; F61 0.55 3.36 15.47; F71 0.56 5.50 13.59; Zr91 0.37 5.36 15.69"}, {"state": "the surface with 2 acac on its Zr atom and 2 F fewer", "formula": "Zr₂₁C₁₀H₁₄O₄F₈₂", "other_starts_relaxed_by_dft_lie_higher_by_eV": [0.0, 0.38], "bonded_neighbours_Å": {"Zr89": "O110 2.05, O124 2.07, O118 2.11, F69 2.10, F55 2.17, F30 2.18, F60 2.22, F34 2.23"}, "bonds_that_tie_it_to_the_surface_Å": {"Zr89": [2.1, 2.17, 2.18, 2.22, 2.23]}, "ligands'_bonds_to_metal_atoms_Å": ["acac: O104–Zr93 2.06, O110–Zr89 2.05", "acac: O118–Zr89 2.11, O124–Zr89 2.07"], "rise_from_its_starting_place_Å": -0.05, "bader_charges_e": {"Zr89": 2.86, "O104": -1.24, "O110": -1.25, "O118": -1.23, "O124": -1.23, "sum over the ligands": -1.1}, "gap_eV": {"r²SCAN+rVV10": 3.21, "HSE06-D3(BJ)": 4.02}, "dipole_e_Å": 1.43}, {"state": "the surface with 3 acac on its Zr atom and 3 F fewer", "formula": "Zr₂₁C₁₅H₂₁O₆F₈₁", "other_starts_relaxed_by_dft_lie_higher_by_eV": [0.37, 0.41, 0.59, 0.64], "bonded_neighbours_Å": {"Zr88": "O123 2.08, O131 2.12, O117 2.13, O137 2.15, O109 2.55, F33 2.10, F54 2.14, F60 2.21"}, "bonds_that_tie_it_to_the_surface_Å": {"Zr88": [2.1, 2.14, 2.21]}, "ligands'_bonds_to_metal_atoms_Å": ["acac: O103–Zr92 2.11, O109–Zr88 2.55, O109–Zr92 2.19", "acac: O117–Zr88 2.13, O123–Zr88 2.08", "acac: O131–Zr88 2.12, O137–Zr88 2.15"], "rise_from_its_starting_place_Å": 0.82, "bader_charges_e": {"Zr88": 2.8, "O103": -1.22, "O109": -1.25, "O117": -1.23, "O123": -1.23, "O131": -1.25, "O137": -1.23, "sum over the ligands": -1.77}, "gap_eV": {"r²SCAN+rVV10": 3.49, "HSE06-D3(BJ)": 4.32}, "band_edges_from_the_vacuum_eV": {"r²SCAN+rVV10": {"highest_filled": -5.7, "lowest_empty": -2.2}, "HSE06-D3(BJ)": {"highest_filled": -6.15, "lowest_empty": -1.83}}, "dipole_e_Å": 1.87, "positions_Å": "F33 2.88 5.47 14.82; F54 1.18 7.54 15.13; F60 3.96 7.82 15.21; Zr88 2.57 6.68 16.51; Zr92 4.64 4.34 14.54; O103 5.30 3.05 16.08; C104 5.97 3.17 17.15; C105 6.39 1.90 17.82; C106 6.32 4.41 17.69; C107 5.76 5.60 17.24; C108 6.16 6.88 17.88; O109 4.89 5.65 16.27; H110 7.28 1.51 17.32; H111 6.62 2.06 18.87; H112 5.61 1.15 17.70; H113 6.98 4.45 18.54; H114 5.58 7.72 17.50; H115 6.07 6.82 18.97; H116 7.21 7.07 17.64; O117 2.55 4.67 17.20; C118 1.92 4.09 18.15; C119 2.61 2.91 18.75; C120 0.68 4.52 18.61; C121 0.07 5.67 18.11; C122 -1.37 5.98 18.38; O123 0.68 6.52 17.36; H124 3.11 2.34 17.98; H125 3.36 3.29 19.45; H126 1.91 2.27 19.30; H127 0.13 3.89 19.29; H128 -1.49 7.05 18.56; H129 -1.93 5.74 17.47; H130 -1.76 5.39 19.21; O131 3.30 6.75 18.50; C132 3.23 7.59 19.47; C133 3.58 7.02 20.81; C134 2.88 8.92 19.33; C135 2.58 9.47 18.07; C136 2.39 10.94 17.91; O137 2.48 8.77 17.02; H138 2.84 6.25 21.07; H139 3.60 7.77 21.60; H140 4.55 6.52 20.76; H141 2.90 9.56 20.19; H142 2.53 11.48 18.83; H143 1.39 11.13 17.51; H144 3.09 11.30 17.15"}, {"state": "Hacac", "formula": "C₅H₈O₂", "bonded_neighbours_Å": {"H1": "O8 1.03"}, "bader_charges_e": {"H1": 0.65, "O8": -1.2}}, {"state": "HF", "formula": "HF", "bonded_neighbours_Å": {"H1": "F2 0.92"}, "bader_charges_e": {"H1": 0.72, "F2": -0.72}}, {"state": "the surface without its Zr atom and 4 F", "formula": "Zr₂₀F₈₀", "other_starts_relaxed_by_dft_lie_higher_by_eV": [0.04, 0.15, 0.18, 0.2], "bonded_neighbours_Å": {"F26": "Zr81 1.88", "F67": "Zr86 2.07, Zr82 2.27", "Zr81": "F26 1.88, F5 2.03, F22 2.06, F23 2.13, F55 2.13, F24 2.14, F15 2.39", "Zr82": "8 F at 1.87 to 2.27", "Zr86": "8 F at 2.04 to 2.71", "F34": "Zr90 1.88", "Zr100": "F20 1.88, F30 1.91, F47 2.07, F39 2.08, F45 2.10, F68 2.21", "Zr91": "F40 1.86, F33 2.06, F15 2.08, F19 2.12, F18 2.14, F1 2.26, F58 2.27"}, "gap_eV": {"r²SCAN+rVV10": 5.75, "HSE06-D3(BJ)": 7.24}, "dipole_e_Å": -0.05, "positions_Å": "F26 10.08 4.78 15.34; F34 16.35 15.96 15.55; F67 12.20 6.80 13.77; Zr81 9.21 3.91 13.92; Zr82 11.97 9.03 14.14; Zr86 11.76 6.28 11.81; Zr91 7.92 8.02 14.15; Zr100 13.15 12.91 14.83"}, {"state": "ZrF(acac)₃", "formula": "ZrC₁₅H₂₁O₆F", "bonded_neighbours_Å": {"Zr1": "F2 1.93, O17 2.15, O9 2.15, O31 2.15, O23 2.19, O3 2.19, O37 2.19"}, "bader_charges_e": {"Zr1": 2.76, "F2": -0.7, "O3": -1.25, "O9": -1.24, "O17": -1.24, "O23": -1.25, "O31": -1.24, "O37": -1.25}, "homo_lumo_gap_eV": {"r²SCAN+rVV10": 3.59, "HSE06-D3(BJ)": 4.41}, "positions_Å": "Zr1 10.98 9.92 10.88; F2 12.29 9.63 12.26; O3 9.30 11.33 10.70; C4 8.11 11.32 11.14; C5 7.19 12.33 10.52; C6 7.65 10.47 12.14; C7 8.48 9.56 12.80; C8 7.94 8.70 13.91; O9 9.71 9.39 12.53; H10 7.63 13.33 10.63; H11 6.20 12.32 10.96; H12 7.11 12.13 9.45; H13 6.61 10.54 12.45; H14 8.05 7.65 13.63; H15 6.89 8.91 14.12; H16 8.54 8.86 14.80; O17 11.90 11.86 10.96; C18 11.96 12.85 10.17; C19 12.42 14.14 10.79; C20 11.66 12.79 8.81; C21 11.29 11.60 8.18; C22 11.04 11.58 6.70; O23 11.15 10.49 8.77; H24 12.50 14.95 10.06; H25 13.38 13.99 11.27; H26 11.71 14.42 11.57; H27 11.76 13.69 8.21; H28 11.67 10.82 6.24; H29 11.23 12.55 6.23; H30 10.01 11.29 6.51; O31 12.13 8.34 10.01; C32 11.92 7.49 9.08; C33 13.14 6.79 8.56; C34 10.65 7.18 8.58; C35 9.48 7.75 9.07; C36 8.15 7.32 8.54; O37 9.45 8.63 9.99; H38 12.90 6.05 7.80; H39 13.66 6.32 9.39; H40 13.81 7.54 8.14; H41 10.58 6.43 7.80; H42 7.65 8.19 8.10; H43 7.52 6.99 9.37; H44 8.23 6.53 7.80"}, {"state": "ZrF₄", "formula": "ZrF₄", "bonded_neighbours_Å": {"Zr1": "F5 1.90, F3 1.90, F2 1.90, F4 1.90"}, "bader_charges_e": {"Zr1": 2.75, "F5": -0.69}}, {"state": "Sn(acac)₂", "formula": "SnC₁₀H₁₄O₄", "bonded_neighbours_Å": {"Sn1": "O8 2.15, O22 2.15, O2 2.26, O16 2.26"}, "bader_charges_e": {"Sn1": 1.45, "O22": -1.25}}, {"state": "SnF(acac)", "formula": "SnC₅H₇O₂F", "bonded_neighbours_Å": {"Sn1": "F2 1.96, O9 2.13, O3 2.13"}, "bader_charges_e": {"Sn1": 1.44, "F2": -0.76, "O9": -1.25}}]}, "notes_on_the_results": {"doubts": ["In the surface with 2 acac on its Zr atom and 2 F fewer the ligands come within 2.5 Å of their periodic images, so its energy is that of a crowded layer.", "In the surface with 3 acac on its Zr atom and 3 F fewer the ligands come within 2.7 Å of their periodic images, so its energy is that of a crowded layer."]}, "run_times": ["r²SCAN+rVV10 relaxation in our DFT code, with the learned potential PET-MAD choosing the steps, 20 runs (100 to 144 atoms): 66 to 1,055 s each on 16 vCPUs (AMD EPYC, AMD EPYC 9755, Intel Xeon).", "r²SCAN+rVV10 single point in our DFT code, with a search for lower electronic states, 20 runs (100 to 144 atoms): 83 to 688 s each on 16 vCPUs (AMD EPYC, AMD EPYC 9755, Intel Xeon, Intel Xeon 6975P-C).", "search for low forms with the learned potential PET-MAD and D3(BJ), 10 runs (100 to 144 atoms): 1,518 to 5,286 s each on 16 vCPUs (AMD EPYC, Intel Xeon).", "rev-vdW-DF2 single point in our DFT code, with a search for lower electronic states, 5 runs (100 to 144 atoms): 84 to 213 s each on 16 vCPUs (AMD EPYC, AMD EPYC 9755, Intel Xeon).", "RPBE single point in our DFT code, with a search for lower electronic states, 5 runs (100 to 144 atoms): 38 to 160 s each on 16 vCPUs (AMD EPYC, AMD EPYC 9755, Intel Xeon).", "HSE06-D3(BJ) single point in our DFT code, with a search for lower electronic states, 5 runs (100 to 144 atoms): 17 to 30 s each on one H100.", "ωB97M-V single point in our DFT code, with a search for lower electronic states, 5 runs (100 to 144 atoms): 43 to 83 s each on one H100.", "search for a molecule's low forms with the learned potential OrbMol-v2, 6 runs (2 to 44 atoms): 13 to 932 s each on 8 vCPUs (AMD EPYC, Intel Xeon).", "r²SCAN+rVV10 relaxation of a molecule in our DFT code, with the learned potential OrbMol-v2 choosing the steps, 6 runs (2 to 44 atoms): 12 to 823 s each on 16 vCPUs (AMD EPYC).", "r²SCAN+rVV10 single point of a molecule in our DFT code, with a search for lower electronic states, 4 runs (2 to 16 atoms): 32 to 53 s each on 8 vCPUs (AMD EPYC).", "rev-vdW-DF2 single point of a molecule in our DFT code, with a search for lower electronic states, 4 runs (2 to 16 atoms): 18 to 34 s each on 8 vCPUs (AMD EPYC).", "RPBE single point of a molecule in our DFT code, with a search for lower electronic states, 4 runs (2 to 16 atoms): 9 to 20 s each on 8 vCPUs (AMD EPYC).", "HSE06-D3(BJ) single point of a molecule in our DFT code, with a search for lower electronic states, 5 runs (5 to 44 atoms): 12 to 19 s each on one H200.", "ωB97M-V single point of a molecule in our DFT code, with a search for lower electronic states, 5 runs (5 to 44 atoms): 14 to 43 s each on one H200.", "HSE06-D3(BJ) single point of a molecule in our DFT code, with a search for lower electronic states (2 atoms): 19 s on 8 vCPUs (AMD EPYC).", "ωB97M-V single point of a molecule in our DFT code, with a search for lower electronic states (2 atoms): 66 s on 8 vCPUs (AMD EPYC).", "r²SCAN+rVV10 single point of a molecule in our DFT code, with a search for lower electronic states, 2 runs (29 to 44 atoms): 47 to 84 s each on 16 vCPUs (AMD EPYC).", "rev-vdW-DF2 single point of a molecule in our DFT code, with a search for lower electronic states, 2 runs (29 to 44 atoms): 32 to 46 s each on 16 vCPUs (AMD EPYC).", "RPBE single point of a molecule in our DFT code, with a search for lower electronic states, 2 runs (29 to 44 atoms): 17 to 30 s each on 16 vCPUs (AMD EPYC)."]}